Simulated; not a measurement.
{"material": "amorphous SiO₂/largely crystalline HfO₂ with an oxide layer of Sc, at 10.9×10¹⁴ cations/cm²", "family": "thinner and thicker dipole layers between amorphous silica and largely crystalline hafnia", "design": {"dopant": "Sc", "codopant": null, "share": 50, "cations": 12}, "added_cations_1e14_per_cm2": {"Sc": 10.88}, "method": "Learned potentials made this structure. NEP89 quenched the two films, and PET-MAD relaxed them, and then, with every mass set to 25 u, melted the middle of the stack at 5000 K, held it at 3200 K for 4.5 ps, cooled it to 1400 K in 9 ps and then to 100 K, and relaxed it. r²SCAN at 500 eV (PAW, Γ point, dipole correction) then relaxed it for up to 12 steps, towards 0.12 eV/Å. Atoms tagged 0 stayed where the potentials put them, and those tagged 2 moved as one body. The undoped stacks' and crystalline oxides' values were calculated beforehand in the DFT code, with the same PAW files. A threshold shift is the vacuum step of a blank, which is the same stack with a layer of HfO₂, less this stack's. The blank's layer has as many cations as this one. What HSE06 adds to the blank is taken from a blank with eight. No cell was tested for whether bonds still join the silica to the hafnia.", "check_against_measurements": "At this dose the method failed its check. With La, Al and Y, mean shifts from the blank were 0.37 V off, where predicting no shift gives 0.29, though the three came out in the measured order. From the stack with no layer, which wasn't the check's zero, they were 0.20 V off. The measured values were interpolated or scaled from other doses, and the other elements and quantities are unchecked at this one. Measured with Sc alone, in other stacks: −0.05 V for a whole film of its oxide, with fixed charge taken out (Adachi et al., ECS Transactions 11(4), 157, 2007).", "limits": "There is no silicon channel, gate metal or fixed charge, and the layer was put at the interface by hand. The potentials have no explicit long-range electrostatics. PET-MAD's energies favour large dipoles more than r²SCAN's do, so it probably exaggerates differences between layers. The slab's free faces can set its gap. The melt's height is fixed by an assumed volume for each oxide, which the added thickness mostly repeats.", "note": "This is one small glass. Its step scatters from glass to glass by 0.6 to 1.2 V, depending on the layer, so only the mean of many is a prediction. A state's shares are as the DFT code divides it among the atoms, and another division would give other shares.", "zero_of_the_shifts": "The blank only adds HfO₂ to HfO₂, which should shift nothing, yet its vacuum step lies 0.41 ± 0.05 V from that of the stack with no layer, for an unknown cause. So the zero of these shifts is unsure by about that much, and those from the blank were mostly more negative than the measured ones. This layer's mean shift is negative from the blank and positive from the stack with no layer, so the calculation doesn't show which way it moves a threshold.", "threshold_shift_of_all_cells_V": {"mean": -0.152, "standard_error": 0.078, "cells": 127, "mean_from_the_stack_with_no_layer": 0.263}, "r2SCAN": {"vacuum_step_hafnia_less_silica_eV": -1.607, "slab_gap_eV": 4.473, "highest_filled_state_shares": {"O": 0.95, "Si": 0.02, "Hf": 0.01, "Sc": 0.03}, "lowest_empty_state_shares": {"O": 0.39, "Si": 0.0, "Hf": 0.58, "Sc": 0.03}, "threshold_shift_V": 0.082, "largest_force_left_eV_per_angstrom": 0.094, "dopants": {"Sc": {"effective_coordination_number": 4.79, "oxygen_bond_angstrom": 2.067, "share_of_its_oxygens_on_Si": 0.48, "share_of_its_oxygens_on_Hf": 0.57}}, "Si_O_Si_bridges": 38, "oxygens_on_one_Si": 20, "O_O_bonds": 0}, "structure_from_the_learned_potentials": {"cell_angstrom": [10.5, 10.5, 30.0], "elements": "O O Si Si O O O O O Si O O O Si Si Si O O Si O Si O O Si O Si O Si O O O O O O O Si Si O Si O Si Si Si O O O Si Si O Si O O O O Si O O Si O O O O O O Si O O O O O Si O Hf O O O O Hf Hf Hf O O O O O Hf O Hf O Hf O O O O Hf Hf O O Hf O O O Hf Hf Hf O O O O Hf O O Hf O O Hf Hf O O O O O O O O Hf O Hf O O O O Hf O O O Hf Hf O Hf O O Hf O O O O O O O Sc O Sc Sc O Sc O Sc O O Sc O O O O Sc Sc Sc Sc O Sc O Sc O", "tags": "010111000101001111101011001110110110000000100001010000011011101101010011221212221111212121112222121211121222112221121122122111121112122122211212111111111111111111111111111111", "positions_angstrom": [[4.548, 9.423, 6.44], [9.899, 3.637, 9.407], [1.286, 8.733, 9.049], [0.702, 2.752, 9.805], [3.33, 7.037, 17.251], [3.39, 1.264, 11.111], [8.358, 1.677, 8.61], [8.595, 7.397, 7.903], [8.01, 4.345, 7.715], [4.621, 6.42, 10.438], [7.079, 8.586, 5.95], [0.308, 1.982, 11.189], [4.397, 6.359, 8.826], [4.321, 5.8, 7.33], [5.469, 10.375, 14.391], [6.038, 8.286, 12.362], [9.046, 9.021, 9.941], [8.417, 2.673, 13.977], [9.824, 6.207, 12.027], [0.946, 1.65, 8.592], [9.376, 7.533, 9.363], [2.76, 8.645, 8.361], [5.799, 1.133, 9.76], [6.143, 4.014, 11.377], [8.089, 6.135, 5.724], [7.242, 4.876, 6.37], [7.581, 8.658, 11.997], [4.364, 1.852, 9.932], [1.839, 10.366, 13.604], [6.336, 0.711, 5.468], [5.359, 9.667, 12.934], [5.096, 7.842, 11.078], [6.229, 2.314, 7.507], [6.143, 7.184, 13.524], [0.65, 5.308, 11.736], [0.662, 1.818, 6.981], [0.393, 9.435, 6.374], [3.767, 2.085, 8.442], [6.037, 2.273, 5.91], [2.039, 2.406, 6.405], [8.977, 3.139, 8.179], [6.831, 1.205, 8.508], [9.181, 4.212, 17.066], [0.237, 0.528, 6.075], [6.647, 10.227, 7.887], [4.456, 2.57, 5.769], [3.451, 2.866, 7.024], [8.616, 9.724, 11.349], [1.895, 8.942, 5.932], [2.131, 4.731, 11.403], [9.952, 2.892, 6.896], [6.951, 3.549, 5.398], [3.434, 4.455, 7.306], [9.718, 8.455, 5.781], [8.378, 7.651, 6.316], [3.217, 5.902, 11.086], [1.941, 3.761, 10.073], [3.227, 8.516, 6.787], [7.939, 0.664, 11.217], [8.877, 5.502, 13.173], [6.02, 5.282, 15.588], [3.613, 6.975, 6.46], [1.78, 2.548, 15.198], [5.907, 5.49, 10.809], [6.135, 9.835, 6.389], [9.049, 6.524, 10.627], [0.512, 7.299, 9.225], [9.937, 10.081, 12.279], [0.296, 9.447, 7.987], [5.799, 5.492, 6.764], [1.527, 3.907, 16.043], [1.505, 9.451, 10.44], [1.422, 0.035, 23.072], [5.256, 8.789, 22.593], [9.044, 6.79, 20.431], [0.053, 0.039, 24.545], [1.089, 0.036, 20.901], [9.259, 1.785, 24.173], [1.421, 7.035, 23.071], [9.259, 8.783, 24.175], [1.111, 5.227, 15.197], [6.419, 1.729, 19.033], [6.379, 7.05, 20.697], [5.956, 7.23, 17.429], [5.302, 7.038, 24.551], [10.082, 6.48, 14.898], [8.113, 0.035, 24.601], [5.021, 5.198, 20.544], [2.533, 1.785, 22.789], [10.263, 5.214, 20.426], [3.557, 1.782, 18.908], [5.634, 9.384, 18.764], [0.054, 7.038, 24.546], [8.113, 3.536, 24.6], [4.006, 8.784, 24.176], [6.67, 7.035, 23.077], [6.203, 5.04, 18.816], [0.006, 5.291, 22.588], [2.252, 0.13, 19.126], [7.781, 1.785, 22.789], [0.59, 9.186, 18.609], [8.841, 5.182, 18.385], [4.322, 8.761, 17.295], [1.421, 3.535, 23.072], [4.792, 8.883, 20.585], [8.113, 7.034, 24.602], [5.302, 0.037, 24.55], [7.782, 5.286, 22.788], [8.178, 2.948, 17.193], [4.956, 1.75, 20.481], [7.784, 8.784, 22.789], [5.302, 3.537, 24.551], [4.005, 5.284, 24.177], [0.194, 3.659, 17.009], [1.162, 3.52, 20.925], [4.006, 1.784, 24.178], [7.416, 10.419, 19.059], [3.673, 5.225, 19.014], [0.007, 8.789, 22.589], [5.255, 5.29, 22.594], [3.843, 3.492, 20.714], [0.053, 3.536, 24.544], [2.861, 3.536, 24.6], [0.506, 8.1, 15.616], [3.732, 0.097, 20.734], [10.336, 1.752, 20.527], [6.384, 3.561, 20.963], [6.671, 0.034, 23.078], [6.318, 10.444, 20.975], [9.147, 3.412, 20.282], [8.524, 7.684, 15.79], [2.861, 0.035, 24.6], [2.446, 6.855, 19.267], [0.006, 1.79, 22.587], [2.535, 8.785, 22.785], [3.215, 8.771, 19.148], [9.258, 5.285, 24.174], [6.67, 3.536, 23.077], [5.255, 1.79, 22.593], [2.426, 3.484, 19.15], [8.41, 8.56, 18.744], [2.86, 7.035, 24.599], [7.527, 6.795, 19.036], [2.534, 5.285, 22.787], [6.883, 0.498, 14.756], [4.829, 3.205, 10.764], [10.022, 0.076, 15.421], [8.83, 5.022, 15.721], [2.815, 4.037, 17.051], [4.303, 1.074, 14.365], [7.446, 3.436, 19.164], [1.127, 5.275, 18.988], [9.692, 9.139, 16.941], [8.806, 2.182, 12.009], [5.183, 9.155, 15.499], [0.191, 9.339, 14.003], [1.096, 7.103, 20.833], [7.425, 4.407, 14.202], [7.618, 3.49, 11.14], [2.928, 10.286, 17.032], [4.733, 5.476, 17.16], [5.784, 3.779, 12.974], [3.859, 6.977, 20.75], [1.026, 1.818, 18.915], [8.261, 0.166, 17.302], [2.466, 0.77, 15.294], [1.508, 0.363, 11.671], [8.417, 1.316, 15.636], [4.092, 2.558, 12.793], [10.363, 7.417, 13.038], [10.144, 8.774, 20.348], [9.028, 0.247, 20.245], [6.599, 7.288, 15.444], [2.682, 3.804, 12.607]]}, "structure_after_r2SCAN": {"cell_angstrom": [10.5, 10.5, 30.0], "elements": "O O Si Si O O O O O Si O O O Si Si Si O O Si O Si O O Si O Si O Si O O O O O O O Si Si O Si O Si Si Si O O O Si Si O Si O O O O Si O O Si O O O O O O Si O O O O O Si O Hf O O O O Hf Hf Hf O O O O O Hf O Hf O Hf O O O O Hf Hf O O Hf O O O Hf Hf Hf O O O O Hf O O Hf O O Hf Hf O O O O O O O O Hf O Hf O O O O Hf O O O Hf Hf O Hf O O Hf O O O O O O O Sc O Sc Sc O Sc O Sc O O Sc O O O O Sc Sc Sc Sc O Sc O Sc O", "tags": "010111000101001111101011001110110110000000100001010000011011101101010011221212221111212121112222121211121222112221121122122111121112122122211212111111111111111111111111111111", "positions_angstrom": [[4.548, 9.423, 6.44], [9.889, 3.621, 9.42], [1.286, 8.733, 9.049], [0.711, 2.752, 9.794], [3.103, 6.742, 16.951], [3.354, 1.256, 11.097], [8.358, 1.677, 8.61], [8.595, 7.397, 7.903], [8.01, 4.345, 7.715], [4.572, 6.436, 10.424], [7.079, 8.586, 5.95], [0.334, 1.983, 11.177], [4.397, 6.359, 8.826], [4.321, 5.8, 7.33], [5.326, 10.314, 14.284], [5.956, 8.326, 12.241], [9.053, 8.986, 9.932], [8.37, 2.529, 13.849], [9.725, 6.091, 11.904], [0.946, 1.65, 8.592], [9.375, 7.512, 9.338], [2.76, 8.645, 8.361], [5.785, 1.128, 9.757], [6.071, 3.986, 11.317], [8.089, 6.135, 5.724], [7.242, 4.876, 6.37], [7.514, 8.692, 11.95], [4.344, 1.826, 9.918], [1.817, 10.15, 13.534], [6.336, 0.711, 5.468], [5.236, 9.686, 12.796], [5.052, 7.889, 10.947], [6.229, 2.314, 7.507], [6.003, 7.183, 13.362], [0.584, 5.245, 11.647], [0.662, 1.818, 6.981], [0.393, 9.435, 6.374], [3.767, 2.085, 8.442], [6.037, 2.273, 5.91], [2.039, 2.406, 6.405], [8.977, 3.139, 8.179], [6.831, 1.205, 8.508], [8.984, 3.978, 16.841], [0.237, 0.528, 6.075], [6.647, 10.227, 7.887], [4.456, 2.57, 5.769], [3.451, 2.866, 7.024], [8.586, 9.717, 11.302], [1.895, 8.942, 5.932], [2.101, 4.75, 11.348], [9.952, 2.892, 6.896], [6.951, 3.549, 5.398], [3.434, 4.455, 7.306], [9.718, 8.455, 5.781], [8.378, 7.651, 6.316], [3.143, 5.962, 11.053], [1.95, 3.766, 10.026], [3.227, 8.516, 6.787], [7.943, 0.662, 11.105], [8.777, 5.343, 13.016], [5.887, 5.122, 15.371], [3.613, 6.975, 6.46], [1.523, 2.363, 14.79], [5.824, 5.494, 10.86], [6.135, 9.835, 6.389], [8.971, 6.447, 10.517], [0.512, 7.299, 9.225], [9.895, 10.064, 12.241], [0.296, 9.447, 7.987], [5.799, 5.492, 6.764], [1.289, 3.644, 15.746], [1.501, 9.439, 10.439], [1.107, -0.292, 22.778], [4.942, 8.462, 22.299], [8.754, 6.485, 20.194], [-0.261, -0.288, 24.251], [0.802, -0.276, 20.634], [8.944, 1.458, 23.878], [1.106, 6.708, 22.777], [8.944, 8.456, 23.881], [0.929, 5.039, 15.019], [6.16, 1.433, 18.749], [6.09, 6.757, 20.416], [5.701, 6.995, 17.205], [4.987, 6.711, 24.257], [9.931, 6.326, 14.744], [7.799, -0.292, 24.307], [4.735, 4.887, 20.244], [2.219, 1.458, 22.494], [9.995, 4.909, 20.126], [3.297, 1.469, 18.627], [5.353, 9.133, 18.481], [-0.26, 6.711, 24.252], [7.799, 3.208, 24.305], [3.691, 8.457, 23.882], [6.356, 6.708, 22.783], [5.967, 4.765, 18.534], [-0.308, 4.964, 22.294], [1.986, -0.188, 18.882], [7.467, 1.458, 22.495], [0.345, 8.848, 18.397], [8.65, 4.91, 18.177], [4.044, 8.498, 17.029], [1.107, 3.208, 22.778], [4.514, 8.568, 20.293], [7.798, 6.707, 24.308], [4.987, -0.29, 24.256], [7.468, 4.959, 22.494], [7.921, 2.761, 16.907], [4.68, 1.439, 20.184], [7.47, 8.457, 22.495], [4.988, 3.21, 24.257], [3.691, 4.958, 23.883], [-0.048, 3.324, 16.7], [0.873, 3.206, 20.624], [3.692, 1.457, 23.884], [7.154, 10.124, 18.795], [3.414, 4.912, 18.704], [-0.308, 8.462, 22.295], [4.941, 4.963, 22.3], [3.554, 3.186, 20.42], [-0.261, 3.209, 24.25], [2.546, 3.209, 24.305], [0.366, 7.896, 15.496], [3.45, -0.216, 20.462], [10.05, 1.431, 20.238], [6.087, 3.243, 20.666], [6.356, -0.293, 22.784], [6.031, 10.13, 20.692], [8.868, 3.085, 19.99], [8.352, 7.512, 15.608], [2.547, -0.292, 24.306], [2.178, 6.538, 18.963], [-0.308, 1.463, 22.292], [2.22, 8.458, 22.491], [2.95, 8.451, 18.87], [8.943, 4.958, 23.88], [6.355, 3.208, 22.783], [4.94, 1.463, 22.299], [2.158, 3.165, 18.856], [8.145, 8.277, 18.499], [2.546, 6.708, 24.304], [7.273, 6.508, 18.787], [2.219, 4.958, 22.493], [6.751, 0.391, 14.652], [4.755, 3.215, 10.693], [9.934, -0.12, 15.287], [8.671, 4.894, 15.567], [2.566, 3.662, 16.772], [4.178, 1.022, 14.31], [7.176, 3.134, 18.888], [0.862, 4.96, 18.678], [9.504, 8.924, 16.752], [8.803, 2.182, 11.894], [4.999, 9.059, 15.334], [0.141, 9.162, 13.884], [0.812, 6.756, 20.541], [7.346, 4.227, 14.074], [7.538, 3.463, 11.052], [2.655, 10.015, 16.82], [4.544, 5.236, 16.88], [5.71, 3.67, 12.9], [3.57, 6.654, 20.457], [0.75, 1.486, 18.626], [8.132, -0.015, 17.134], [2.327, 0.64, 15.164], [1.477, 0.33, 11.672], [8.346, 1.139, 15.471], [4.001, 2.534, 12.742], [10.212, 7.31, 12.914], [9.844, 8.452, 20.107], [8.741, -0.072, 20.016], [6.432, 7.141, 15.259], [2.664, 3.857, 12.568]]}, "run_times": ["melt and quench of 2 cells with the learned potential PET-MAD, 64 runs (174 atoms): 2,165 to 7,647 s each on 4 vCPUs (AMD EPYC, Intel Xeon).", "r²SCAN relaxation, 128 runs (174 atoms): 92 to 1,336 s each on 16 vCPUs (AMD EPYC, Intel Xeon).", "HSE06 single point, 4 runs (174 atoms): 486 to 856 s each on 16 vCPUs (AMD EPYC, Intel Xeon)."]}